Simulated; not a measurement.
{"formula": "KMnP", "space_group": "P4/nmm", "property": "magnetocrystalline anisotropy and orbital moments", "method": {"name": "r²SCAN with spin–orbit coupling, in the projected form, by second variation", "program": "dft", "known_error": "On insulators with first-row d³ or high-spin d⁵ ions in our tests, it missed the measured anisotropy by up to 0.35 meV per magnetic atom. On eight of those in the DFT code, second variation missed by up to 0.13 meV, which was half of that crystal's measured value, and gave the wrong sign for one with a tiny anisotropy. r²SCAN has no unique form for spins that can tilt. On 60 random magnets with small cells, in the DFT code but with older PAW data and coarser k-meshes, the spin–orbit part in its multicollinear form, which we trust less, differed from the projected form's by a median of 21%, and had the other sign for 6. In the projected form, second variation came within 10% of self-consistent runs for 56 of the 58 of those that had both."}, "notes": ["In the calculated order, spins are opposed in all of the Mn–Mn pairs at 2.96 Å and in none at 4.19 Å. The real crystal's pattern can be another.", "The anisotropy is for 0 K, and includes the dipolar energy. We haven't tested the orbital moments against measurements.", "The remaining notes are on the crystal's structure and ground state.", "Without a U, the gap in r²SCAN+rVV10 of a compound with moments on an open d shell can be several times too narrow.", "r²SCAN+rVV10 can choose the wrong magnetic order, or give one to a crystal that really has none."], "caution": "Some of these results are doubtful; see the notes after them.", "values": {"anisotropy_constant_MJ_per_m3": 0.32, "anisotropy_energy_meV_per_magnetic_atom": 0.13, "easy_axis": "c", "direction_is_clear_of_the_known_error": false, "orbital_moments_μB": {"spins along c": {"Mn": 0.007}, "spins along a": {"Mn": 0.007}}}, "structure": {"origin_choice": 2, "cell": {"a": 4.192, "c": 7.607}, "sites": [["K", "2c", 0.25, 0.25, 0.3561], ["Mn", "2a", 0.75, 0.25, 0], ["P", "2c", 0.25, 0.25, 0.8235]], "relaxed_in": "r²SCAN+rVV10", "starting_structure": "a calculated one from the Materials Project"}, "ground_state": {"method": "r²SCAN+rVV10", "program": "dft", "energy_above_hull_meV_per_atom": 0, "magnetic_order": "antiferromagnetic"}, "notes_on_the_results": {"notes": ["Spin–orbit coupling is added to the collinear state by second variation. In r²SCAN the spin moments within atomic spheres are Mn ±3.89 μB. Without spin–orbit coupling, and on a rough k-mesh, the gap is about 1.2 eV.", "The easy axis comes out as c. Spins at right angles to it, along a, cost 0.133 meV per magnetic atom more, so K = 0.319 MJ/m³. In our tests on insulators semilocal functionals have missed by as much as this K, so which direction is easiest is in some doubt.", "In meV per magnetic atom, the energy along a less that along c is made of +0.065 from spin–orbit coupling in second variation and +0.068 from the dipolar fields between the atoms (without a sample's shape). Half the change in each element's spin–orbit energy is K +0.001, Mn +0.052, P +0.011. That splits what two elements cause together equally between them, and would add up to the first part if second order were exact.", "Orbital moments are means over a site's atoms, projected on orthogonalised (Löwdin) atomic orbitals, in second variation, and positive where parallel to the atom's spin.", "The dipolar part is summed over the spin density of the run without spin–orbit coupling. It leaves out each atom's field on itself, taking an atom to be all the points that lie nearest to it. With touching spheres as the atoms, it would be +0.072 meV per magnetic atom, in place of +0.068.", "In its projected form, r²SCAN sees the spin density only along the direction that is being tested, so a tilt of the spins away from that direction has no exchange field.", "The finest k-mesh has 288 points, with a smearing of 0.05 eV. The directions are compared by their free energies at that smearing. The PAW data and the cutoff, of 528 eV, are the defaults of the DFT code.", "The remaining notes are on the crystal's structure and ground state.", "The crystal's relaxation moved far from the starting structure.", "The crystal's strongest bonds, judged by their lengths, formed layers before its relaxation, and now form a three-dimensional network."]}, "run_times": {"this_property": ["r²SCAN single point (12 atoms, 36 k-points, spin-polarised): 10 s on 4 vCPUs (Intel Xeon).", "NumPy and SciPy, dipolar sum over the spin density: 5 s on 4 vCPUs (Intel Xeon).", "r²SCAN single point with force-theorem magnetic anisotropy, continued from the converged state, 2 runs (12 atoms, 36 k-points, spin-polarised): 36 s and 83 s (288-point k-mesh for the non-self-consistent bands) on 4 vCPUs (Intel Xeon).", "Together these used 8.9 vCPU-minutes."]}}